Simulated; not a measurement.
{"formula": "Sc5Cr2C7", "space_group": "Cmmm", "property": "plasma frequency and Fermi velocity", "method": {"name": "r²SCAN", "program": "The DFT code and BoltzTraP2 26.3.1", "known_error": "In our tests on 28 metals, its plasma frequencies missed the measured ones by 13% in the median and were mostly too high, most of all in the magnets Fe and FeSn, at 1.7 and 2.6 times the measured."}, "notes": ["BoltzTraP2 interpolated the bands from 308 irreducible k-points. The sums over the Fermi surface are at 300 K, without spin–orbit coupling. The plasma frequency is Drude's, unscreened. All electrons are taken to have one mean free path λ, which isn't calculated. Correlations that make electrons heavier are left out.", "These are the figures of the magnetic order that is given, and can change much with that order.", "The remaining notes are on the crystal's structure and ground state.", "r²SCAN puts the magnetic metals Cr, Fe and Co too low in energy beside many of their compounds, so one that has been made can seem unstable, most of all where that element is among its competing phases.", "r²SCAN can give a metal moments that are too large, or that the real one lacks, and can choose the wrong order."], "structure": {"cell": {"a": 7.55, "b": 13.61, "c": 3.2}, "sites": [["Sc", "2a", 0, 0, 0], ["Sc", "8q", 0.2097, 0.3703, 0.5], ["Cr", "4i", 0, 0.2119, 0], ["C", "2b", 0.5, 0, 0], ["C", "4e", 0.25, 0.25, 0], ["C", "4g", 0.3225, 0, 0], ["C", "4j", 0, 0.1226, 0.5]], "relaxed_in": "r²SCAN", "starting_structure": "a guess, made by putting other elements into another crystal's structure, and relaxing or resizing it with learned potentials"}, "values": {"plasma_frequency_eV": 1.86, "rms_fermi_velocity_1e5_m_per_s": 2.73, "resistivity_times_mean_free_path_1e-16_ohm_m2": 40.9, "lowest_plasma_frequency_eV": 1.16, "highest_plasma_frequency_eV": 2.21, "resistivity_times_mean_free_path_along_best_axis_1e-16_ohm_m2": 29.9, "resistivity_times_mean_free_path_along_worst_axis_1e-16_ohm_m2": 108}, "ground_state": {"method": "r²SCAN", "program": "dft", "energy_above_hull_meV_per_atom": 19, "magnetic_order": "antiferromagnetic"}, "notes_on_the_results": {"notes": ["The plasma frequency is 2.21 eV along c, 2.03 along a and 1.16 along b, with a root mean square of 1.86. On their own k-mesh, these sums have 0.21 states per eV and atom at the Fermi level.", "The resistivity times λ is 29.9 × 10⁻¹⁶ Ω m² along c, 32.6 along a and 108 along b, with a harmonic mean of 40.9."]}, "run_times": {"this_property": ["r²SCAN single point with band energies, 5 runs (28 atoms, 256 k-points, spin-polarised): from 42 s (bands at 48 k-points) to 2.1 min (bands at 308 k-points) on 16 vCPUs (AMD EPYC), summing to 8.0 min.", "BoltzTraP2, band interpolation and Boltzmann transport, 3 runs (28 atoms, 14 bands): from 4 s (48 irreducible k-points) to 5 s (308 irreducible k-points) on 4 vCPUs (AMD EPYC), summing to 13 s.", "Together these used 2.1 vCPU-hours."]}}